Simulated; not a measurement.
{"material": "amorphous La₀.₈Al₀.₂O₁.₅ on Ge", "family": "amorphous insulators on silicon, germanium and other cubic channels", "design": {"channel": "Ge", "host": "La", "guest": "Al", "share": 0.2, "nitrogen": 0}, "what": "one periodic stack of amorphous La₀.₈Al₀.₂O₁.₅ and Ge(001), with two interfaces", "formula": "Al9La37Ge88O85", "method": "A stack is periodic, with two abrupt interfaces on Ge(001), and has no native oxide, interlayer, hydrogen or fixed charge. The insulator has just enough extra anions to take the electrons of the faces' cut bonds. The insulator was melted and quenched between the faces by the learned potential PET-MAD, with every mass set to 25 u, under restraints that keep the channel whole, its back bonds free of anions, the anions apart and the film unpolarised. Then r²SCAN relaxed it for up to about eight steps at one k-point, with the channel's inner planes held, and lined up the two sides by the potentials at their atoms. The insulator's edges are medians over 6 cells of the glass alone, which PET-MAD quenched and r²SCAN relaxed. They are from PBE0 with 1/ε∞ of exact exchange, in one snapshot of PET-MAD's zero-point and 300 K vibrations. The channel's edges are HSE06's at r²SCAN's lattice, with the valence edge raised as spin–orbit coupling raises r²SCAN's. The code is our DFT code, but for the channel's lattice and spin–orbit shift and the glass's ε∞, which are VASP's.", "check_against_measurements": {"summary": "This method failed its check, against internal photoemission from one group on 12 channels and photoemission from seven groups on silicon. Between channels, a change in the insulator's conduction edge over the channel's valence edge was 0.68 eV off (root mean square), where 0.5 was allowed and predicting no change gives 0.70. A change of insulator was 0.69 eV off for electrons, against 0.64, and 0.87 for holes, against 0.92. Without silica, both were about twice as far off as predicting no change. Against internal photoemission, the conduction edges of insulators other than silica lay 0.5 eV too low on silicon, on average, and 0.5 eV too high on germanium. Barriers for holes were 0.7 eV too high on average, and Al₂O₃'s and HfO₂'s on silicon 0.9 to 2.3 eV too high. Nine of the alloy channels weren't compared, SiGe among them. The channel's gap, which the barrier for electrons subtracts, is unchecked, as are the density, the permittivity and the bonds.", "properties": {}}, "caveats": ["The potential feels no long-range field, and it sets where the ions near the interface end up, and so the interface's dipole. Melting eight pairs again in r²SCAN moved their mean barriers by up to 0.7 eV, and the standard errors leave that out.", "A stack has a gap if r²SCAN gives it over 0.3 eV at its one k-point. The others are averaged in, and the mean is unsound if they are the majority.", "By our own rule, a cell is partly crystallised if its cations' strongest Bragg peak is over half a perfect crystal's. Glassy ones have 0.15 to 0.4 of it, and some lie between.", "The hybrid's gaps of these glasses can miss those of real films by about 2 eV either way. Silica's is 9.9 eV against a measured 8.9 (Afanas'ev and Stesmans, 2000)."], "against_photoemission": "This very pair wasn't compared. In the check's Hf₂La₂O₇ on Ge, the insulator's conduction edge over the channel's valence edge is 0.71 eV above one group's measured value, and the barrier for holes is 0.65 eV below what follows from that group's gap of the insulator. This design may miss by another amount.", "this_stack": {"electron_barrier_ev": 3.082, "hole_barrier_ev": 1.788, "r2scan_gap_at_one_k_point_ev": 0.854}, "mean_of_all_stacks": {"electron_barrier_ev": 2.79, "hole_barrier_ev": 2.079, "percent_with_a_gap": 70.0}, "partly_crystallised": false, "strongest_bragg_peak_of_the_cations": 0.217, "mean_atom_of_the_channel_faces": {"bonds_to_insulator_anions": 2.0, "bonds_to_insulator_cations": 0.062, "bonds_along_the_face": 0.0, "share_with_under_four_bonds": 0.0}, "largest_force_left_ev_angstrom": 0.078, "quench_ps": 13.8, "structure_from_learned_potential": {"lattice_angstrom": [[11.361, 0.0, 0.0], [0.0, 11.361, 0.0], [0.0, 0.0, 32.395]], "sites_fractional": [["Ge", 0.0213, 0.0226, 0.4412], ["Ge", 0.2383, 0.2234, 0.4421], ["Ge", 0.9863, 0.4649, 0.433], ["Ge", 0.274, 0.7715, 0.4399], ["Ge", 0.4803, 0.9814, 0.4432], ["Ge", 0.7584, 0.2573, 0.4356], ["Ge", 0.5167, 0.5232, 0.4393], ["Ge", 0.7389, 0.7249, 0.4379], ["Ge", 0.1335, 0.3599, 0.3936], ["Ge", 0.3746, 0.1171, 0.3967], ["Ge", 0.1279, 0.8777, 0.3977], ["Ge", 0.3774, 0.6309, 0.3946], ["Ge", 0.6205, 0.3775, 0.3953], ["Ge", 0.8783, 0.1195, 0.3947], ["Ge", 0.6255, 0.8747, 0.3983], ["Ge", 0.876, 0.616, 0.3937], ["Ge", 0.9991, 0.2473, 0.3501], ["Ge", 0.2487, 0.9988, 0.3513], ["Ge", 0.0022, 0.7509, 0.3531], ["Ge", 0.2517, 0.5001, 0.3521], ["Ge", 0.4968, 0.2474, 0.3527], ["Ge", 0.7485, 0.997, 0.3523], ["Ge", 0.5036, 0.7527, 0.3512], ["Ge", 0.7477, 0.4974, 0.3501], ["Ge", 0.125, 0.125, 0.3069], ["Ge", 0.375, 0.375, 0.3069], ["Ge", 0.125, 0.625, 0.3069], ["Ge", 0.375, 0.875, 0.3069], ["Ge", 0.625, 0.125, 0.3069], ["Ge", 0.875, 0.375, 0.3069], ["Ge", 0.625, 0.625, 0.3069], ["Ge", 0.875, 0.875, 0.3069], ["Ge", 0.0, 0.0, 0.263], ["Ge", 0.25, 0.25, 0.263], ["Ge", 0.0, 0.5, 0.263], ["Ge", 0.25, 0.75, 0.263], ["Ge", 0.5, 0.0, 0.263], ["Ge", 0.75, 0.25, 0.263], ["Ge", 0.5, 0.5, 0.263], ["Ge", 0.75, 0.75, 0.263], ["Ge", 0.125, 0.375, 0.2192], ["Ge", 0.375, 0.125, 0.2192], ["Ge", 0.125, 0.875, 0.2192], ["Ge", 0.375, 0.625, 0.2192], ["Ge", 0.625, 0.375, 0.2192], ["Ge", 0.875, 0.125, 0.2192], ["Ge", 0.625, 0.875, 0.2192], ["Ge", 0.875, 0.625, 0.2192], ["Ge", 0.0, 0.25, 0.1753], ["Ge", 0.25, 0.0, 0.1753], ["Ge", 0.0, 0.75, 0.1753], ["Ge", 0.25, 0.5, 0.1753], ["Ge", 0.5, 0.25, 0.1753], ["Ge", 0.75, 0.0, 0.1753], ["Ge", 0.5, 0.75, 0.1753], ["Ge", 0.75, 0.5, 0.1753], ["Ge", 0.125, 0.125, 0.1315], ["Ge", 0.375, 0.375, 0.1315], ["Ge", 0.125, 0.625, 0.1315], ["Ge", 0.375, 0.875, 0.1315], ["Ge", 0.625, 0.125, 0.1315], ["Ge", 0.875, 0.375, 0.1315], ["Ge", 0.625, 0.625, 0.1315], ["Ge", 0.875, 0.875, 0.1315], ["Ge", 0.9968, 0.0037, 0.0853], ["Ge", 0.2485, 0.2467, 0.086], ["Ge", 0.0083, 0.4957, 0.0864], ["Ge", 0.2481, 0.7497, 0.0877], ["Ge", 0.5006, 0.0014, 0.0864], ["Ge", 0.7496, 0.2543, 0.0878], ["Ge", 0.4995, 0.5051, 0.0872], ["Ge", 0.7503, 0.753, 0.0846], ["Ge", 0.1273, 0.3667, 0.0386], ["Ge", 0.372, 0.1209, 0.042], ["Ge", 0.133, 0.8816, 0.0444], ["Ge", 0.3692, 0.6238, 0.0428], ["Ge", 0.6369, 0.3911, 0.0446], ["Ge", 0.8649, 0.1315, 0.0409], ["Ge", 0.6276, 0.8909, 0.0379], ["Ge", 0.8929, 0.6306, 0.0444], ["Ge", 0.9753, 0.2629, 0.994], ["Ge", 0.2645, 0.9807, 0.9948], ["Ge", 0.0119, 0.7623, 1.0], ["Ge", 0.2835, 0.4661, 0.9968], ["Ge", 0.5019, 0.2622, 0.0084], ["Ge", 0.7086, 0.0657, 0.9902], ["Ge", 0.474, 0.7732, 0.0022], ["Ge", 0.7887, 0.495, 0.9997], ["O", 0.0607, 0.7139, 0.5752], ["O", 0.0875, 0.9309, 0.8548], ["O", 0.9401, 0.8372, 0.6954], ["La", 0.2345, 0.8226, 0.6159], ["O", 0.352, 0.6598, 0.7806], ["La", 0.5588, 0.5019, 0.9286], ["O", 0.3914, 0.9574, 0.8533], ["O", 0.8394, 0.8623, 0.8862], ["La", 0.6206, 0.6246, 0.5408], ["O", 0.7448, 0.5766, 0.9563], ["La", 0.4875, 0.4802, 0.7282], ["O", 0.1902, 0.6161, 0.6385], ["O", 0.3649, 0.3678, 0.773], ["O", 0.8724, 0.4039, 0.784], ["O", 0.8717, 0.0814, 0.8617], ["O", 0.0431, 0.5025, 0.481], ["O", 0.9773, 0.673, 0.8082], ["La", 0.4208, 0.8, 0.8964], ["O", 0.7486, 0.4761, 0.7131], ["La", 0.7447, 0.9566, 0.5145], ["La", 0.8981, 0.7909, 0.6237], ["La", 0.4153, 0.9801, 0.6958], ["La", 0.9012, 0.6517, 0.7319], ["La", 0.9307, 0.6297, 0.5263], ["O", 0.032, 0.0094, 0.7716], ["O", 0.375, 0.8754, 0.9758], ["O", 0.5651, 0.6294, 0.6106], ["O", 0.7317, 0.292, 0.6383], ["Al", 0.2645, 0.2145, 0.6077], ["La", 0.842, 0.26, 0.7003], ["O", 0.6032, 0.8314, 0.5384], ["La", 0.735, 0.5013, 0.6373], ["O", 0.4687, 0.4842, 0.4894], ["O", 0.8691, 0.9578, 0.5688], ["O", 0.7945, 0.1358, 0.7555], ["La", 0.6001, 0.7797, 0.7919], ["O", 0.7709, 0.7952, 0.7585], ["O", 0.0712, 0.9367, 0.621], ["O", 0.5318, 0.4066, 0.6663], ["O", 0.7778, 0.0461, 0.9421], ["O", 0.9201, 0.8593, 0.9727], ["La", 0.7382, 0.796, 0.9418], ["O", 0.6445, 0.128, 0.8671], ["O", 0.1272, 0.193, 0.5805], ["O", 0.2481, 0.1923, 0.8666], ["O", 0.6686, 0.5635, 0.7921], ["O", 0.2606, 0.4251, 0.8444], ["La", 0.2497, 0.5005, 0.5025], ["La", 0.0831, 0.4555, 0.6705], ["O", 0.245, 0.6932, 0.8866], ["O", 0.3051, 0.4699, 0.6966], ["O", 0.2899, 0.0657, 0.7415], ["O", 0.6217, 0.335, 0.7733], ["O", 0.3789, 0.8724, 0.4628], ["La", 0.006, 0.9882, 0.9152], ["O", 0.2152, 0.6874, 0.479], ["O", 0.6912, 0.8034, 0.6579], ["O", 0.4674, 0.6767, 0.6861], ["La", 0.3918, 0.5032, 0.6245], ["O", 0.4088, 0.3706, 0.9814], ["O", 0.237, 0.3629, 0.6209], ["La", 0.5382, 0.2228, 0.6319], ["Al", 0.1552, 0.6168, 0.9213], ["O", 0.9637, 0.3289, 0.6286], ["Al", 0.5489, 0.7496, 0.6455], ["O", 0.9579, 0.3234, 0.8612], ["O", 0.531, 0.3986, 0.5741], ["O", 0.5291, 0.7058, 0.9571], ["O", 0.8013, 0.7604, 0.4861], ["La", 0.9651, 0.2076, 0.797], ["O", 0.1322, 0.1205, 0.4637], ["O", 0.7137, 0.4255, 0.8781], ["O", 0.2, 0.027, 0.9497], ["La", 0.7971, 0.2435, 0.9006], ["La", 0.2509, 0.2596, 0.724], ["Al", 0.7319, 0.4413, 0.7662], ["La", 0.0665, 0.9939, 0.6964], ["O", 0.0925, 0.5821, 0.731], ["O", 0.0979, 0.6943, 0.9624], ["O", 0.4843, 0.3436, 0.8946], ["O", 0.7823, 0.4813, 0.5217], ["O", 0.5329, 0.049, 0.4886], ["O", 0.2886, 0.5899, 0.5638], ["La", 0.1913, 0.6076, 0.8229], ["La", 0.5067, 0.2752, 0.5231], ["O", 0.5949, 0.1773, 0.9724], ["O", 0.2352, 0.4966, 0.9459], ["O", 0.1727, 0.2282, 0.7924], ["O", 0.263, 0.937, 0.5582], ["O", 0.0442, 0.2688, 0.7152], ["La", 0.081, 0.0117, 0.5493], ["La", 0.2297, 0.0233, 0.8137], ["O", 0.3032, 0.295, 0.4842], ["O", 0.3169, 0.1485, 0.655], ["O", 0.0619, 0.5381, 0.8873], ["O", 0.5896, 0.0839, 0.6791], ["Al", 0.8344, 0.3438, 0.5096], ["O", 0.9226, 0.2721, 0.5455], ["La", 0.8287, 0.1468, 0.6013], ["O", 0.9534, 0.9795, 0.487], ["Al", 0.0367, 0.3239, 0.5808], ["O", 0.0747, 0.4692, 0.5647], ["O", 0.9128, 0.591, 0.6598], ["O", 0.699, 0.9347, 0.8218], ["Al", 0.2968, 0.2899, 0.8188], ["O", 0.8745, 0.0785, 0.6683], ["O", 0.4499, 0.8623, 0.626], ["La", 0.2655, 0.6756, 0.7156], ["La", 0.6091, 0.1202, 0.7916], ["La", 0.4642, 0.97, 0.5596], ["O", 0.61, 0.9028, 0.903], ["O", 0.2338, 0.8652, 0.6871], ["La", 0.1385, 0.3378, 0.8975], ["O", 0.7985, 0.6529, 0.5797], ["O", 0.0023, 0.2097, 0.9434], ["O", 0.8819, 0.3531, 0.4541], ["O", 0.7233, 0.2409, 0.4899], ["Al", 0.1482, 0.5899, 0.5867], ["La", 0.7402, 0.9488, 0.7068], ["La", 0.5187, 0.4319, 0.832], ["O", 0.4373, 0.2092, 0.8231], ["O", 0.5161, 0.6179, 0.8737], ["Al", 0.7238, 0.9849, 0.8734], ["O", 0.3871, 0.1824, 0.5742], ["La", 0.9191, 0.8801, 0.8147], ["La", 0.8796, 0.5162, 0.8473], ["O", 0.6246, 0.6286, 0.4571], ["La", 0.4454, 0.1403, 0.8911], ["O", 0.6369, 0.1127, 0.5714], ["O", 0.555, 0.9383, 0.7505], ["O", 0.8655, 0.3715, 0.9766]]}, "structure_after_r2scan": {"lattice_angstrom": [[11.361, 0.0, 0.0], [0.0, 11.361, 0.0], [0.0, 0.0, 32.395]], "sites_fractional": [["Ge", 0.0177, 0.0218, 0.4405], ["Ge", 0.2357, 0.2231, 0.441], ["Ge", 0.9852, 0.4662, 0.4324], ["Ge", 0.2736, 0.7675, 0.4374], ["Ge", 0.4774, 0.9801, 0.4416], ["Ge", 0.7601, 0.2584, 0.4333], ["Ge", 0.5139, 0.5219, 0.4384], ["Ge", 0.7348, 0.7233, 0.4372], ["Ge", 0.1318, 0.3619, 0.3932], ["Ge", 0.3729, 0.1171, 0.3959], ["Ge", 0.125, 0.8762, 0.3977], ["Ge", 0.3778, 0.6292, 0.3929], ["Ge", 0.6192, 0.3769, 0.3949], ["Ge", 0.8778, 0.1192, 0.3937], ["Ge", 0.6251, 0.8742, 0.3978], ["Ge", 0.8735, 0.6159, 0.3938], ["Ge", 0.9988, 0.2478, 0.3495], ["Ge", 0.2468, 0.9973, 0.3509], ["Ge", 0.0005, 0.75, 0.3524], ["Ge", 0.2509, 0.4996, 0.351], ["Ge", 0.4961, 0.2468, 0.3518], ["Ge", 0.7478, 0.9966, 0.3513], ["Ge", 0.5041, 0.7521, 0.3503], ["Ge", 0.7468, 0.4969, 0.3497], ["Ge", 0.125, 0.125, 0.3069], ["Ge", 0.375, 0.375, 0.3069], ["Ge", 0.125, 0.625, 0.3069], ["Ge", 0.375, 0.875, 0.3069], ["Ge", 0.625, 0.125, 0.3069], ["Ge", 0.875, 0.375, 0.3069], ["Ge", 0.625, 0.625, 0.3069], ["Ge", 0.875, 0.875, 0.3069], ["Ge", 0.0, 0.0, 0.263], ["Ge", 0.25, 0.25, 0.263], ["Ge", 0.0, 0.5, 0.263], ["Ge", 0.25, 0.75, 0.263], ["Ge", 0.5, 0.0, 0.263], ["Ge", 0.75, 0.25, 0.263], ["Ge", 0.5, 0.5, 0.263], ["Ge", 0.75, 0.75, 0.263], ["Ge", 0.125, 0.375, 0.2192], ["Ge", 0.375, 0.125, 0.2192], ["Ge", 0.125, 0.875, 0.2192], ["Ge", 0.375, 0.625, 0.2192], ["Ge", 0.625, 0.375, 0.2192], ["Ge", 0.875, 0.125, 0.2192], ["Ge", 0.625, 0.875, 0.2192], ["Ge", 0.875, 0.625, 0.2192], ["Ge", 0.0, 0.25, 0.1753], ["Ge", 0.25, 0.0, 0.1753], ["Ge", 0.0, 0.75, 0.1753], ["Ge", 0.25, 0.5, 0.1753], ["Ge", 0.5, 0.25, 0.1753], ["Ge", 0.75, 0.0, 0.1753], ["Ge", 0.5, 0.75, 0.1753], ["Ge", 0.75, 0.5, 0.1753], ["Ge", 0.125, 0.125, 0.1315], ["Ge", 0.375, 0.375, 0.1315], ["Ge", 0.125, 0.625, 0.1315], ["Ge", 0.375, 0.875, 0.1315], ["Ge", 0.625, 0.125, 0.1315], ["Ge", 0.875, 0.375, 0.1315], ["Ge", 0.625, 0.625, 0.1315], ["Ge", 0.875, 0.875, 0.1315], ["Ge", 0.9959, 0.0033, 0.0864], ["Ge", 0.2461, 0.2474, 0.0868], ["Ge", 0.0066, 0.4969, 0.0871], ["Ge", 0.2469, 0.7498, 0.0883], ["Ge", 0.4989, 0.0015, 0.0875], ["Ge", 0.7493, 0.255, 0.0888], ["Ge", 0.4986, 0.5055, 0.088], ["Ge", 0.7491, 0.7544, 0.0851], ["Ge", 0.1238, 0.3667, 0.0393], ["Ge", 0.3679, 0.1192, 0.0436], ["Ge", 0.1286, 0.8802, 0.0451], ["Ge", 0.3672, 0.6225, 0.0436], ["Ge", 0.6355, 0.3909, 0.0459], ["Ge", 0.8644, 0.131, 0.0427], ["Ge", 0.6238, 0.8896, 0.0393], ["Ge", 0.8887, 0.6302, 0.0451], ["Ge", 0.9693, 0.2631, 0.9956], ["Ge", 0.2611, 0.98, 0.9961], ["Ge", 0.0098, 0.7581, 0.001], ["Ge", 0.2827, 0.463, 0.9986], ["Ge", 0.5009, 0.2597, 0.0123], ["Ge", 0.7087, 0.0627, 0.9935], ["Ge", 0.4714, 0.7721, 0.004], ["Ge", 0.784, 0.4946, 0.0007], ["O", 0.048, 0.7129, 0.5748], ["O", 0.0773, 0.9288, 0.857], ["O", 0.9222, 0.8339, 0.6971], ["La", 0.2231, 0.8199, 0.6197], ["O", 0.3348, 0.6667, 0.782], ["La", 0.5532, 0.505, 0.928], ["O", 0.3858, 0.9559, 0.8539], ["O", 0.8279, 0.8582, 0.8862], ["La", 0.607, 0.6187, 0.5414], ["O", 0.7397, 0.5736, 0.9573], ["La", 0.474, 0.4779, 0.7292], ["O", 0.1744, 0.6117, 0.6385], ["O", 0.3554, 0.3662, 0.7746], ["O", 0.8581, 0.4119, 0.7866], ["O", 0.859, 0.0768, 0.8643], ["O", 0.0401, 0.5058, 0.4802], ["O", 0.9733, 0.6709, 0.811], ["La", 0.4152, 0.8013, 0.8976], ["O", 0.7402, 0.4654, 0.7132], ["La", 0.7333, 0.9544, 0.5147], ["La", 0.8821, 0.7874, 0.6249], ["La", 0.4028, 0.9785, 0.6989], ["La", 0.8875, 0.6433, 0.7328], ["La", 0.9186, 0.6249, 0.5267], ["O", 0.0284, 0.0067, 0.7733], ["O", 0.3707, 0.8734, 0.9791], ["O", 0.55, 0.6277, 0.61], ["O", 0.7174, 0.2858, 0.6383], ["Al", 0.2507, 0.208, 0.6091], ["La", 0.8123, 0.2461, 0.7027], ["O", 0.5912, 0.8283, 0.5376], ["La", 0.7223, 0.4965, 0.6379], ["O", 0.464, 0.4809, 0.4875], ["O", 0.8571, 0.9556, 0.5687], ["O", 0.7808, 0.1176, 0.7583], ["La", 0.5833, 0.7679, 0.7955], ["O", 0.762, 0.7842, 0.7632], ["O", 0.0577, 0.9334, 0.6224], ["O", 0.5193, 0.4028, 0.667], ["O", 0.7758, 0.0421, 0.9459], ["O", 0.9197, 0.851, 0.9717], ["La", 0.7325, 0.7959, 0.9418], ["O", 0.6348, 0.1284, 0.8681], ["O", 0.1161, 0.1864, 0.5803], ["O", 0.2386, 0.1874, 0.8681], ["O", 0.6334, 0.5555, 0.7866], ["O", 0.2549, 0.4223, 0.8472], ["La", 0.2454, 0.497, 0.5038], ["La", 0.0665, 0.4495, 0.6698], ["O", 0.2417, 0.6894, 0.8904], ["O", 0.2884, 0.4633, 0.6978], ["O", 0.3088, 0.0796, 0.7489], ["O", 0.6175, 0.3218, 0.7739], ["O", 0.3733, 0.8734, 0.4595], ["La", 0.9986, 0.9871, 0.9158], ["O", 0.2219, 0.6808, 0.4768], ["O", 0.6746, 0.7943, 0.6595], ["O", 0.4424, 0.6714, 0.6832], ["La", 0.3775, 0.5006, 0.6259], ["O", 0.4088, 0.369, 0.9855], ["O", 0.222, 0.3571, 0.6208], ["La", 0.5249, 0.2176, 0.6348], ["Al", 0.1542, 0.6103, 0.9245], ["O", 0.951, 0.3262, 0.6267], ["Al", 0.5324, 0.7462, 0.6452], ["O", 0.9506, 0.3194, 0.8628], ["O", 0.5212, 0.3991, 0.5736], ["O", 0.5249, 0.7059, 0.959], ["O", 0.796, 0.7604, 0.4851], ["La", 0.955, 0.2053, 0.7958], ["O", 0.127, 0.1223, 0.4608], ["O", 0.7065, 0.4256, 0.8776], ["O", 0.2015, 0.0263, 0.9505], ["La", 0.7854, 0.2418, 0.9006], ["La", 0.2364, 0.2585, 0.7255], ["Al", 0.7182, 0.4368, 0.7664], ["La", 0.0459, 0.9951, 0.6966], ["O", 0.0768, 0.5739, 0.7302], ["O", 0.1032, 0.6833, 0.9679], ["O", 0.4831, 0.3384, 0.8995], ["O", 0.7719, 0.4763, 0.5188], ["O", 0.5282, 0.0458, 0.4872], ["O", 0.278, 0.5892, 0.5642], ["La", 0.1854, 0.6071, 0.826], ["La", 0.5036, 0.2684, 0.5254], ["O", 0.5939, 0.1698, 0.9779], ["O", 0.2366, 0.4897, 0.9477], ["O", 0.1608, 0.2302, 0.7943], ["O", 0.2508, 0.9292, 0.5605], ["O", 0.0204, 0.2496, 0.7182], ["La", 0.0677, 0.0017, 0.5512], ["La", 0.2202, 0.023, 0.8153], ["O", 0.2999, 0.2916, 0.4834], ["O", 0.2954, 0.1424, 0.6574], ["O", 0.0561, 0.5347, 0.892], ["O", 0.5764, 0.0929, 0.6872], ["Al", 0.8296, 0.3406, 0.5078], ["O", 0.9175, 0.2702, 0.5438], ["La", 0.8197, 0.1474, 0.6009], ["O", 0.948, 0.9791, 0.4857], ["Al", 0.0298, 0.3208, 0.5799], ["O", 0.0652, 0.4677, 0.564], ["O", 0.8981, 0.5887, 0.6597], ["O", 0.6831, 0.9323, 0.8233], ["Al", 0.2871, 0.289, 0.8201], ["O", 0.853, 0.0696, 0.6677], ["O", 0.4392, 0.8647, 0.6266], ["La", 0.2474, 0.6718, 0.717], ["La", 0.5878, 0.1074, 0.7907], ["La", 0.4507, 0.9646, 0.5598], ["O", 0.6019, 0.9092, 0.9068], ["O", 0.2172, 0.8676, 0.691], ["La", 0.1308, 0.3328, 0.8991], ["O", 0.7852, 0.6473, 0.5792], ["O", 0.9987, 0.2073, 0.9464], ["O", 0.882, 0.3531, 0.4526], ["O", 0.7217, 0.2369, 0.4866], ["Al", 0.1361, 0.5896, 0.5863], ["La", 0.726, 0.936, 0.71], ["La", 0.5151, 0.4165, 0.833], ["O", 0.4295, 0.2139, 0.8267], ["O", 0.5154, 0.6267, 0.8737], ["Al", 0.7131, 0.9849, 0.8738], ["O", 0.3773, 0.1772, 0.5771], ["La", 0.907, 0.8769, 0.8147], ["La", 0.8793, 0.5143, 0.85], ["O", 0.6174, 0.631, 0.4554], ["La", 0.4376, 0.1371, 0.8933], ["O", 0.6258, 0.1141, 0.5697], ["O", 0.5402, 0.9195, 0.751], ["O", 0.8596, 0.3699, 0.9786]]}, "definitions": "The barrier for holes is the channel's valence edge less the insulator's, and that for electrons is the insulator's conduction edge less the channel's. By our own rule, the glass's valence edge passes over one filled level for every 20 anions, which in oxides usually puts it 0.2 to 0.7 eV under the highest, and with nitrogen can put it further. Its conduction edge passes over up to as many empty levels that are spread over fewer than ten atoms.", "run_times": ["r²SCAN and HSE06 on the channel's crystal in our DFT code (8 atoms): 44 s on 16 vCPUs (Intel Xeon).", "melt, quench and vibrations of the glass with PET-MAD, 6 runs (100 atoms): 1,351 to 2,062 s each on 4 vCPUs (AMD EPYC).", "r²SCAN relaxation of the glass in our DFT code, 6 runs (100 atoms): 191 to 629 s each on 16 vCPUs (AMD EPYC, Intel Xeon).", "levels of the glass in our DFT code, once with HSE06 and twice with dielectric-dependent PBE0, 6 runs (100 atoms): 270 to 634 s each on 16 vCPUs (AMD EPYC, Intel Xeon).", "melt and quench of the insulator on the channel with PET-MAD, 10 runs (219 atoms): 540 to 3,823 s each on 16 vCPUs (AMD EPYC, Intel Xeon).", "r²SCAN relaxation of the stack in our DFT code, 10 runs (219 atoms): 347 to 895 s each on 16 vCPUs (AMD EPYC, Intel Xeon)."]}